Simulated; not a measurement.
{"material": "amorphous SiO₂/largely crystalline HfO₂ with an oxide layer of 75% P and 25% La", "family": "dipole layers between amorphous silica and largely crystalline hafnia", "design": {"dopant": "La", "codopant": "P", "share": 75}, "added_cations_1e14_per_cm2": {"La": 1.81, "P": 5.44}, "method": "Learned potentials made this structure. NEP89 quenched the two films, and PET-MAD relaxed them, and then, with every mass set to 25 u, melted the middle of the stack at 5000 K, held it at 3200 K for 4.5 ps, cooled it to 1400 K in 9 ps and then to 100 K, and relaxed it. r²SCAN at 500 eV (PAW, Γ point, dipole correction) then relaxed it for up to 12 steps, towards 0.12 eV/Å. Atoms tagged 0 stayed where the potentials put them, and those tagged 2 moved as one body. The undoped stacks' and crystalline oxides' values were calculated beforehand in the DFT code, with the same PAW files. A threshold shift is the vacuum step of a blank, which is the same stack with a layer of HfO₂, less this stack's. In trials with P alone, no chain of bonds joined the silica to the hafnia in 3 of 16 cells. The shift of such a cell is that of two separate faces with the oxide between them, and not of a bonded gate stack.", "check_against_measurements": "This method missed its check: for six elements, differences between mean shifts were 0.32 V off, where 0.25 was allowed and predicting no change gives 0.44. That supports a large change's direction, and not its size. The other quantities are unchecked. No measured shift was compared for P.", "limits": "There is no silicon channel, gate metal or fixed charge, and the layer was put at the interface by hand. The potentials have no explicit long-range electrostatics. PET-MAD's energies favour large dipoles more than r²SCAN's do, so it probably exaggerates differences between layers. The slab's free faces can set its gap. The melt's height is fixed by an assumed volume for each oxide, which the added thickness mostly repeats.", "note": "This is one small glass. Its step scatters from glass to glass by 0.6 to 1.2 V, depending on the layer, so only the mean of many is a prediction. A state's shares are as the DFT code divides it among the atoms, and another division would give other shares.", "zero_of_the_shifts": "The blank only adds HfO₂ to HfO₂, which should shift nothing, yet its vacuum step lies 0.26 ± 0.05 V from that of the stack with no layer, for an unknown cause. So the zero of these shifts is unsure by about that much, and those from the blank were mostly more negative than the measured ones.", "threshold_shift_of_all_cells_V": {"mean": -0.51, "standard_error": 0.103, "cells": 127, "mean_from_the_stack_with_no_layer": -0.246}, "r2SCAN": {"vacuum_step_hafnia_less_silica_eV": -1.854, "slab_gap_eV": 3.683, "highest_filled_state_shares": {"O": 0.95, "Si": 0.0, "Hf": 0.04, "P": 0.01, "La": 0.0}, "lowest_empty_state_shares": {"O": 0.4, "Si": 0.0, "Hf": 0.6, "P": 0.0, "La": 0.0}, "threshold_shift_V": -0.531, "largest_force_left_eV_per_angstrom": 0.091, "dopants": {"La": {"effective_coordination_number": 4.76, "oxygen_bond_angstrom": 2.374, "share_of_its_oxygens_on_Si": 0.1, "share_of_its_oxygens_on_Hf": 0.3}, "P": {"effective_coordination_number": 3.93, "oxygen_bond_angstrom": 1.54, "share_of_its_oxygens_on_Si": 0.17, "share_of_its_oxygens_on_Hf": 0.58}}, "Si_O_Si_bridges": 45, "oxygens_on_one_Si": 6, "O_O_bonds": 0}, "structure_from_the_learned_potentials": {"cell_angstrom": [10.5, 10.5, 30.0], "elements": "O Si Si Si O O O Si O O O Si Si O Si O Si Si Si O Si O O Si O O O Si Si O O O O O Si O O Si O O Si O O O O Si O O Si O O O O Si O Si O O O Si Si O O Si O O O O O O O O Hf O O Hf O O O O Hf O O Hf Hf O Hf O O O Hf O Hf O O O O O Hf O Hf O O O Hf O O Hf O O Hf Hf O O Hf O O O O Hf Hf O O O O Hf O Hf O O Hf O O O Hf O O O Hf O Hf O O Hf O O O O O O P P O La O O O O O O O O P La P O P P O O", "tags": "11100011111001000110111001011001110001011000001100101011000001110010000121212211121221122211111221212111221211112122221122111122221211222222112111111111111111111111111111", "positions_angstrom": [[3.458, 2.496, 11.939], [3.927, 3.97, 11.356], [6.302, 7.479, 9.07], [1.159, 3.825, 5.882], [6.919, 7.622, 5.898], [6.469, 1.469, 6.119], [10.281, 0.738, 10.382], [8.988, 3.556, 10.895], [9.259, 0.659, 13.079], [7.986, 10.354, 10.942], [2.376, 6.081, 14.233], [8.874, 3.632, 6.208], [10.361, 4.846, 8.383], [2.119, 7.823, 12.186], [3.841, 4.795, 5.686], [1.033, 4.197, 7.469], [7.846, 0.888, 6.797], [7.389, 0.98, 9.894], [4.758, 10.101, 9.745], [4.77, 3.497, 5.287], [6.662, 5.432, 11.486], [10.45, 9.253, 12.056], [9.364, 2.387, 15.076], [8.081, 8.376, 6.782], [1.217, 0.791, 8.119], [1.403, 5.99, 17.084], [1.856, 8.238, 7.3], [1.598, 9.317, 11.886], [0.695, 10.362, 9.338], [8.982, 2.022, 6.501], [10.392, 9.069, 8.752], [5.482, 4.338, 11.689], [5.503, 8.682, 9.774], [8.111, 4.85, 11.22], [2.26, 1.358, 7.016], [3.602, 4.779, 7.285], [3.718, 9.927, 8.51], [9.473, 10.495, 11.624], [2.317, 4.683, 5.094], [10.135, 4.062, 9.822], [3.656, 0.904, 12.322], [7.567, 8.204, 8.341], [1.594, 2.268, 5.868], [10.159, 4.002, 5.256], [4.715, 6.122, 5.364], [6.066, 3.047, 6.17], [2.968, 5.185, 11.845], [5.776, 0.878, 9.763], [0.318, 7.854, 7.775], [0.245, 6.421, 8.549], [1.804, 9.684, 10.309], [8.157, 9.908, 6.241], [4.908, 0.936, 13.372], [4.162, 3.597, 8.228], [7.963, 2.437, 10.301], [2.896, 6.529, 12.811], [7.372, 3.883, 5.646], [3.384, 2.216, 7.829], [7.768, 0.681, 8.382], [3.17, 9.232, 7.133], [5.41, 7.195, 6.374], [3.882, 3.913, 9.751], [6.463, 6.424, 10.25], [8.843, 2.155, 13.59], [5.585, 6.609, 7.889], [2.811, 0.039, 6.24], [4.079, 10.38, 11.161], [9.612, 7.793, 6.654], [8.996, 4.578, 7.53], [4.389, 8.449, 6.442], [5.712, 3.369, 7.742], [4.454, 7.118, 12.837], [4.181, 0.06, 24.478], [1.517, 6.403, 20.09], [5.653, 0.061, 23.093], [3.246, 0.063, 20.529], [2.888, 8.818, 24.85], [8.173, 7.059, 22.898], [6.942, 9.076, 17.356], [1.876, 8.94, 21.01], [8.32, 3.256, 20.331], [8.176, 3.56, 22.9], [2.071, 3.772, 18.786], [4.181, 3.561, 24.48], [6.765, 5.313, 23.384], [4.573, 10.349, 19.182], [0.391, 5.0, 18.903], [5.648, 7.062, 23.09], [0.082, 1.81, 24.901], [0.081, 8.812, 24.903], [5.867, 2.908, 17.362], [9.493, 5.212, 20.45], [5.598, 5.613, 19.091], [5.016, 4.95, 17.297], [4.26, 5.307, 20.797], [2.928, 0.062, 22.892], [5.329, 8.809, 24.906], [1.453, 8.443, 17.702], [9.433, 3.56, 24.481], [4.373, 8.795, 21.188], [1.514, 5.315, 23.379], [9.2, 1.707, 21.097], [3.531, 2.5, 17.269], [5.43, 3.498, 19.273], [1.518, 1.812, 23.377], [0.397, 7.064, 23.088], [10.374, 7.733, 15.828], [6.768, 1.811, 23.386], [10.186, 10.238, 19.446], [6.588, 2.197, 21.284], [5.758, 8.868, 19.718], [8.229, 6.742, 20.81], [5.653, 3.562, 23.093], [6.905, 5.143, 21.189], [1.517, 8.813, 23.376], [0.402, 0.062, 23.087], [0.079, 5.312, 24.903], [5.326, 5.312, 24.906], [6.925, 7.196, 19.393], [4.861, 3.286, 21.129], [9.431, 7.061, 24.48], [8.179, 0.055, 22.9], [6.806, 0.18, 14.789], [7.348, 10.416, 19.294], [3.615, 1.843, 21.209], [8.732, 10.321, 20.802], [2.926, 3.563, 22.896], [9.436, 0.058, 24.479], [8.139, 5.313, 24.854], [8.142, 1.813, 24.855], [0.524, 8.516, 19.577], [2.886, 5.317, 24.85], [7.078, 8.883, 21.31], [10.019, 3.19, 19.056], [6.766, 8.811, 23.383], [2.921, 7.07, 22.894], [0.4, 3.563, 23.088], [2.889, 1.814, 24.849], [4.178, 7.063, 24.478], [5.329, 1.811, 24.906], [3.279, 7.073, 20.763], [7.561, 5.099, 18.396], [8.139, 8.81, 24.856], [9.416, 2.44, 17.159], [8.614, 0.434, 17.08], [9.487, 3.076, 12.376], [7.431, 3.829, 16.288], [7.16, 2.233, 13.449], [6.104, 0.909, 17.344], [5.456, 2.373, 15.298], [8.081, 5.083, 16.94], [6.093, 1.408, 14.305], [9.549, 8.279, 20.915], [3.224, 4.795, 15.886], [2.28, 0.078, 12.767], [1.014, 2.242, 17.09], [6.785, 6.276, 12.884], [2.196, 1.19, 19.063], [4.403, 7.3, 19.085], [7.883, 6.354, 16.19], [10.077, 7.024, 18.295], [9.584, 4.627, 17.054], [2.22, 2.364, 18.085], [8.079, 8.6, 15.376], [5.581, 6.664, 13.835], [6.057, 7.858, 14.606], [7.27, 0.03, 17.724], [0.598, 7.325, 17.068], [7.735, 2.522, 18.464], [5.101, 5.466, 14.597]]}, "structure_after_r2SCAN": {"cell_angstrom": [10.5, 10.5, 30.0], "elements": "O Si Si Si O O O Si O O O Si Si O Si O Si Si Si O Si O O Si O O O Si Si O O O O O Si O O Si O O Si O O O O Si O O Si O O O O Si O Si O O O Si Si O O Si O O O O O O O O Hf O O Hf O O O O Hf O O Hf Hf O Hf O O O Hf O Hf O O O O O Hf O Hf O O O Hf O O Hf O O Hf Hf O O Hf O O O O Hf Hf O O O O Hf O Hf O O Hf O O O Hf O O O Hf O Hf O O Hf O O O O O O P P O La O O O O O O O O P La P O P P O O", "tags": "11100011111001000110111001011001110001011000001100101011000001110010000121212211121221122211111221212111221211112122221122111122221211222222112111111111111111111111111111", "positions_angstrom": [[3.405, 2.53, 11.878], [3.899, 4.006, 11.338], [6.297, 7.486, 9.069], [1.159, 3.825, 5.882], [6.919, 7.622, 5.898], [6.469, 1.469, 6.119], [10.23, 0.778, 10.354], [8.964, 3.592, 10.875], [9.205, 0.723, 13.083], [7.949, 10.409, 10.956], [2.294, 6.199, 14.14], [8.874, 3.632, 6.208], [10.361, 4.846, 8.383], [2.068, 7.867, 12.071], [3.841, 4.795, 5.686], [1.033, 4.197, 7.469], [7.846, 0.888, 6.797], [7.364, 1.017, 9.881], [4.755, 10.114, 9.742], [4.77, 3.497, 5.287], [6.631, 5.457, 11.498], [10.43, 9.335, 12.053], [9.345, 2.554, 15.024], [8.081, 8.376, 6.782], [1.217, 0.791, 8.119], [1.319, 6.344, 16.984], [1.856, 8.238, 7.3], [1.576, 9.383, 11.867], [0.658, 10.389, 9.33], [8.982, 2.022, 6.501], [10.392, 9.069, 8.752], [5.444, 4.372, 11.712], [5.514, 8.702, 9.768], [8.082, 4.867, 11.26], [2.26, 1.358, 7.016], [3.602, 4.779, 7.285], [3.718, 9.927, 8.51], [9.442, 10.563, 11.622], [2.317, 4.683, 5.094], [10.12, 4.091, 9.822], [3.638, 0.953, 12.295], [7.567, 8.204, 8.341], [1.594, 2.268, 5.868], [10.159, 4.002, 5.256], [4.715, 6.122, 5.364], [6.066, 3.047, 6.17], [2.93, 5.225, 11.793], [5.754, 0.908, 9.734], [0.318, 7.854, 7.775], [0.245, 6.421, 8.549], [1.787, 9.778, 10.305], [8.157, 9.908, 6.241], [4.893, 1.072, 13.336], [4.162, 3.597, 8.228], [7.931, 2.482, 10.271], [2.849, 6.594, 12.717], [7.372, 3.883, 5.646], [3.384, 2.216, 7.829], [7.768, 0.681, 8.382], [3.17, 9.232, 7.133], [5.41, 7.195, 6.374], [3.887, 3.948, 9.736], [6.446, 6.425, 10.242], [8.824, 2.25, 13.554], [5.585, 6.609, 7.889], [2.811, 0.039, 6.24], [4.092, 10.402, 11.168], [9.612, 7.793, 6.654], [8.996, 4.578, 7.53], [4.389, 8.449, 6.442], [5.712, 3.369, 7.742], [4.402, 7.192, 12.723], [4.163, 0.367, 24.39], [1.488, 6.726, 19.978], [5.635, 0.368, 23.005], [3.237, 0.386, 20.454], [2.87, 9.125, 24.762], [8.155, 7.366, 22.811], [6.893, 9.361, 17.283], [1.859, 9.244, 20.927], [8.318, 3.574, 20.247], [8.158, 3.867, 22.812], [2.044, 4.132, 18.581], [4.163, 3.868, 24.393], [6.747, 5.62, 23.297], [4.544, 10.663, 19.095], [0.342, 5.344, 18.788], [5.63, 7.369, 23.003], [0.064, 2.117, 24.813], [0.063, 9.119, 24.816], [5.861, 3.196, 17.27], [9.449, 5.554, 20.34], [5.568, 5.919, 18.974], [4.963, 5.228, 17.227], [4.232, 5.622, 20.708], [2.909, 0.369, 22.804], [5.311, 9.116, 24.818], [1.379, 8.792, 17.605], [9.415, 3.867, 24.393], [4.36, 9.097, 21.101], [1.496, 5.622, 23.291], [9.191, 2.024, 21.01], [3.513, 2.763, 17.187], [5.441, 3.802, 19.187], [1.5, 2.12, 23.29], [0.379, 7.371, 23.0], [10.309, 8.086, 15.729], [6.75, 2.118, 23.298], [10.171, 10.574, 19.379], [6.597, 2.514, 21.199], [5.722, 9.169, 19.616], [8.188, 7.071, 20.721], [5.635, 3.869, 23.006], [6.885, 5.449, 21.103], [1.499, 9.12, 23.289], [0.384, 0.369, 23.0], [0.061, 5.619, 24.816], [5.308, 5.619, 24.819], [6.895, 7.496, 19.295], [4.876, 3.617, 21.039], [9.413, 7.368, 24.393], [8.161, 0.362, 22.812], [6.777, 0.39, 14.781], [7.329, 10.707, 19.208], [3.697, 2.127, 21.165], [8.705, 10.642, 20.714], [2.907, 3.87, 22.809], [9.418, 0.366, 24.392], [8.121, 5.62, 24.766], [8.124, 2.12, 24.768], [0.498, 8.849, 19.497], [2.867, 5.624, 24.762], [7.052, 9.18, 21.217], [10.023, 3.52, 18.982], [6.748, 9.118, 23.296], [2.903, 7.378, 22.807], [0.382, 3.87, 23.0], [2.871, 2.121, 24.762], [4.16, 7.37, 24.391], [5.311, 2.118, 24.819], [3.258, 7.383, 20.665], [7.506, 5.383, 18.25], [8.121, 9.118, 24.769], [9.415, 2.68, 17.099], [8.598, 0.688, 17.011], [9.516, 3.095, 12.323], [7.392, 4.093, 16.149], [7.148, 2.372, 13.378], [6.092, 1.202, 17.278], [5.429, 2.591, 15.21], [8.051, 5.336, 16.804], [6.061, 1.598, 14.253], [9.523, 8.6, 20.825], [3.11, 5.052, 15.874], [2.277, 0.119, 12.762], [0.999, 2.485, 17.015], [6.735, 6.346, 12.868], [2.172, 1.571, 19.053], [4.369, 7.609, 18.986], [7.868, 6.601, 16.041], [10.003, 7.369, 18.193], [9.552, 4.887, 16.942], [2.199, 2.672, 17.996], [7.998, 8.844, 15.25], [5.518, 6.81, 13.761], [5.983, 8.054, 14.459], [7.248, 0.308, 17.638], [0.521, 7.68, 16.975], [7.742, 2.814, 18.372], [5.015, 5.666, 14.585]]}, "run_times": ["melt and quench of 2 cells with the learned potential PET-MAD, 64 runs (170 atoms): 2,454 to 5,757 s each on 4 vCPUs (AMD EPYC, Intel Xeon).", "r²SCAN relaxation, 128 runs (170 atoms): 108 to 1,222 s each on 16 vCPUs (AMD EPYC, Intel Xeon).", "HSE06 single point, 4 runs (170 atoms): 408 to 921 s each on 16 vCPUs (AMD EPYC, Intel Xeon)."]}